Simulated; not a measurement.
{"reaction": "GeH2(NHMe2) → GeH2 + HNMe2", "what": "Loss of NHMe2 from (dimethylamine)dihydridogermanium as a neutral molecule, in the gas", "ligands": {"NHMe2": "dimethylamine"}, "about": "Each species is calculated as one uncharged molecule in vacuum, in its lowest form found, whatever its form in a real solid, liquid or vapour. Molecules are chosen to fill series, and some have never been made.", "series": ["Loss of NHMe2 from MH2(NHMe2) as a neutral molecule, in the gas", "Loss of L from GeH2L as a neutral molecule, in the gas"], "method": {"program": "The DFT code, in Gaussian basis sets, with all electrons and scalar relativity (X2C).", "structures": "Shapes, conformers and spins were searched with the learned potential OrbMol-v2. The lowest few of each spin were then relaxed in PBE0-D3(BJ), which also gave the harmonic vibrations. That used x2c-TZVPPall on C and H, and the energies' basis on other atoms.", "energies": "Single points on those structures, each with a search for lower electronic states, in x2c-TZVPPall (quadruple zeta from K on) with added diffuse functions, and with no counterpoise correction. Open shells are unrestricted, and so is a singlet where that lowers it. Each species has the spin that is lowest in ωB97M-V, which is the main method. ωB97M(2) is a double hybrid.", "CCSD(T)": "On restricted Hartree–Fock orbitals, in x2c-TZVPPall, plus MP2's change on going to x2c-QZVPPall with added diffuse functions. Hf to Hg instead have cc-pwCVTZ-PP and cc-pwCVQZ-PP, with core potentials. The valence is correlated, with any shells just under it, and the rest is frozen. It isn't extrapolated to a complete basis.", "thermal_terms": "An ideal gas at 1 bar, of rigid rotors with PBE0-D3(BJ)'s unscaled harmonic vibrations. The entropy of modes under about 100 cm⁻¹ is damped by Grimme's formula. Only one conformer counts, so entropies and free energies of floppy molecules are rough. All the methods share these terms, and the spin–orbit shift.", "charges_and_bond_orders": "Intrinsic charges and spin populations come from the DFT code's own form of intrinsic atomic orbitals, and bond orders are Wiberg–Mayer indices in similar orbitals.", "spin_orbit_coupling": "Only degenerate radicals' first-order lowering is counted, from their PBE0 orbitals, or for a free atom from the DFT code's built-in PBE atom."}, "check_against_measurements": "This reaction counts as unchecked, as the check had too few cases like it. On 25 measured binding enthalpies of neutral ligands (mostly CO on transition metals, and amines and ethers on group 13), ωB97M-V is off by a mean of 13 kJ/mol (12%), and misses the marks that were set beforehand.", "check_of_the_search": "Of 139 random reactions that were searched again, with 2.5 times the effort and other random starts, 0 of 263 species and 2 of 32 saddles came out over 4 kJ/mol lower. The largest fall in a barrier was 41 kJ/mol (13%). The reaction enthalpies moved by a mean of 0.1 kJ/mol (0.04%). That leaves out 1 whose repeat hadn't ended.", "products_less_reactants": {"enthalpy_at_298_K_kJ_per_mol": {"ωB97M-V": 116.3, "PBE0-D3(BJ)": 124.2, "r²SCAN-D4": 130.7, "ωB97M(2)": 122.8, "CCSD(T)": 120.1}, "agreement": "The 5 values agree on its sign. They span 14 kJ/mol, or 12% of ωB97M-V's.", "its_parts_kJ_per_mol": {"ωB97M-V electronic energy": 128.2, "spin–orbit shift": 0.0, "PBE0-D3(BJ) zero-point energy": -15.7, "heating to 298 K": 3.8}, "PBE0-D3(BJ)_entropy_at_298_K_J_per_mol_K": 154, "ωB97M-V_Gibbs_energy_at_1_bar_kJ_per_mol": {"298 K": 70, "500 K": 39, "700 K": 9}, "D3(BJ)_dispersion's_part_of_PBE0's_value_kJ_per_mol": 10.4}, "the_broken_bond_in_PBE0-D3(BJ)": {"ligand": "NHMe2", "distances_Å": {"Ge–N": 2.14}, "bond_order": 0.53, "relaxed_force_constant_N_per_m": 107, "ligand's_intrinsic_charge_e": 0.31, "ligand's_Bader_charge_e": 0.13, "electronic_energy_to_part_the_unrelaxed_fragments_kJ_per_mol": 138, "their_relaxation_afterwards_kJ_per_mol": {"the rest": 0, "the ligand": -2}}, "ceilings_on_the_rate": {"method": "A rough ceiling, as no path was searched: the equilibrium constant, times the rate at which the two products would rejoin if every collision of hard spheres 5 Å across did so, and at most kT/h. A barrier to rejoining, a change of spin or the need to line up makes the real rate lower, perhaps by powers of ten. It's the forward rate alone, in the high-pressure limit, so a small molecule at a reactor's pressure can be far slower, and a surface far faster. The rates aren't checked against measurements, and an error of 10 kJ/mol changes one 8-fold at 300 °C. The methods share their entropies, whose error can be tenfold too, and isn't in the spread.", "200 °C": {"log10_of_the_rate_per_s": {"ωB97M-V": 5.0, "PBE0-D3(BJ)": 4.2, "r²SCAN-D4": 3.5, "ωB97M(2)": 4.3, "CCSD(T)": 4.6}, "spread_across_methods_in_powers_of_ten": 1.6, "in_ωB97M-V": {"set_by": "the products' parting", "ΔH_kJ_per_mol": 115, "log10_of_the_prefactor_of_exp(−ΔH/RT)_per_s": 17.8}}, "300 °C": {"log10_of_the_rate_per_s": {"ωB97M-V": 7.2, "PBE0-D3(BJ)": 6.5, "r²SCAN-D4": 5.9, "ωB97M(2)": 6.6, "CCSD(T)": 6.9}, "spread_across_methods_in_powers_of_ten": 1.3, "in_ωB97M-V": {"set_by": "the products' parting", "ΔH_kJ_per_mol": 114, "log10_of_the_prefactor_of_exp(−ΔH/RT)_per_s": 17.6}}, "400 °C": {"log10_of_the_rate_per_s": {"ωB97M-V": 8.7, "PBE0-D3(BJ)": 8.1, "r²SCAN-D4": 7.6, "ωB97M(2)": 8.2, "CCSD(T)": 8.4}, "spread_across_methods_in_powers_of_ten": 1.1, "in_ωB97M-V": {"set_by": "the products' parting", "ΔH_kJ_per_mol": 113, "log10_of_the_prefactor_of_exp(−ΔH/RT)_per_s": 17.5}}}, "species": [{"species": "GeH2(NHMe2)", "name": "(dimethylamine)dihydridogermanium", "formula": "C2H9GeN", "spin": "singlet", "starts_relaxed": {"by the learned potential": 40, "by DFT, until clearly higher": 2}, "in_PBE0-D3(BJ)": {"bonds_to_the_centre": [{"ligand": "H", "count": 2, "distances_Å": {"Ge–H": 1.596}, "bond_order": 0.96, "relaxed_force_constant_N_per_m": 199, "ligand's_intrinsic_charge_e": -0.14}, {"ligand": "NHMe2", "count": 1, "distances_Å": {"Ge–N": 2.14}, "bond_order": 0.53, "relaxed_force_constant_N_per_m": 107, "ligand's_intrinsic_charge_e": 0.31}], "angles_degrees": {"H–Ge–H": [92], "H–Ge–N": [87]}, "centre's_charge_e": {"intrinsic": -0.03, "Bader": 0.74}, "dipole_moment_D": 4.78, "highest_filled_level_eV": -5.58, "orbital_gap_eV": 4.98, "zero_point_energy_kJ_per_mol": 287.2, "entropy_at_298_K_J_per_mol_K": 338, "strongest_harmonic_infrared_bands_[cm⁻¹,km/mol]": [[688, 128], [1501, 57], [1844, 359], [1853, 418], [3041, 84]], "atoms_Å": "Ge 0.000 0.000 0.000; H 0.157 -0.869 1.329; H -0.913 -1.110 -0.695; C 1.778 -0.927 -2.213; N 1.687 -1.073 -0.763; C 2.910 -0.664 -0.080; H 2.636 -1.470 -2.619; H 0.860 -1.295 -2.669; H 1.880 0.133 -2.450; H 1.472 -2.035 -0.531; H 2.801 -0.843 0.989; H 3.056 0.405 -0.238; H 3.782 -1.205 -0.457"}}, {"species": "GeH2", "name": "germylene", "formula": "H2Ge", "spin": "singlet", "spins_tried": ["singlet", "triplet"], "starts_relaxed": {"by the learned potential": 18, "by DFT, until clearly higher": 6}, "in_PBE0-D3(BJ)": {"bonds_to_the_centre": [{"ligand": "H", "count": 2, "distances_Å": {"Ge–H": 1.589}, "bond_order": 0.99, "relaxed_force_constant_N_per_m": 214, "ligand's_intrinsic_charge_e": -0.1}], "angles_degrees": {"H–Ge–H": [91]}, "centre's_charge_e": {"intrinsic": 0.2, "Bader": 0.81}, "dipole_moment_D": 0.24, "highest_filled_level_eV": -6.96, "orbital_gap_eV": 3.93, "zero_point_energy_kJ_per_mol": 28.4, "entropy_at_298_K_J_per_mol_K": 220, "strongest_harmonic_infrared_bands_[cm⁻¹,km/mol]": [[932, 56], [1906, 318], [1917, 357]], "atoms_Å": "Ge 0.000 0.000 0.000; H 1.074 0.072 -1.170; H 0.936 -0.985 0.825"}}, {"species": "HNMe2", "name": "dimethylamine", "formula": "C2H7N", "smiles": "CNC", "spin": "singlet"}], "run_times": ["search over shapes, conformers and spins, with the learned potential OrbMol-v2, 3 runs (3 to 13 atoms): 16 to 58 s each on 4 vCPUs (AMD EPYC).", "PBE0-D3(BJ) relaxations and vibrations, in the DFT code, 3 runs (3 to 13 atoms): 17 to 212 s each on 4 vCPUs (AMD EPYC).", "single points in four functionals, with PBE0's charges and bond orders, in the DFT code, 3 runs (3 to 13 atoms): 13 to 101 s each on 4 vCPUs (AMD EPYC).", "CCSD(T) in a triple-zeta basis, and MP2 in a quadruple-zeta one, in the DFT code (13 atoms): 42 s on 16 vCPUs (AMD EPYC).", "CCSD(T) in a triple-zeta basis, and MP2 in a quadruple-zeta one, in the DFT code (3 atoms): 5 s on 4 vCPUs (AMD EPYC).", "CCSD(T) in a triple-zeta basis, and MP2 in a quadruple-zeta one, in the DFT code (10 atoms): 11 s on 8 vCPUs (AMD EPYC).", "PBE0-D3(BJ) single points of the two unrelaxed fragments, in the DFT code (3 atoms): 12 s on 4 vCPUs (AMD EPYC)."]}